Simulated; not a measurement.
{"formula": "C6H2NF5", "space_group": "Cc", "property": "spontaneous polarisation and its reversal", "method": {"name": "r²SCAN+rVV10, by the Berry phase along a path from a relaxed non-polar structure, at 0 K", "program": "The DFT code, with our own scripts for that structure, the path, the branch and the barrier", "known_error": "In our only test against measurement of a route that moves protons, the tilting of thiourea's molecules, the polarisation was 1.9 times the measured one, and in ice a route that passes them between molecules gave one opposite to the molecules' own dipoles."}, "notes": ["The polarisation is the change from the reference, a non-polar structure halfway to the reversed crystal, on the one branch that the Berry phase follows over 7 points of a path from there to the crystal, which are interpolated and not relaxed. It is the charge that this route carries, and one that moves other atoms, or turns whole molecules, can give another size or the opposite sign.", "Protons move on this route. One that turns whole molecules or groups right over isn't tried, and may be far easier, with a polarisation of another size or the opposite sign.", "The components add as vectors along the cell's oblique axes, and so aren't projections.", "The reference was relaxed with its symmetry held, and is given with its own axes, origin and order of sites.", "The reference is the top of the path. Another route could be easier.", "The ideal field comes from the path's steepest slope of the energy against the polarisation, with the whole crystal turning over at once. Real crystals switch at far lower fields, by moving the walls between domains, if they don't break down first.", "References were sought only in the crystal's primitive cell. An antipolar order that needs a larger cell wasn't tried, and could lie far lower, even below the crystal.", "The remaining notes are on the crystal's structure and ground state.", "In a crystal of molecules, the gap in r²SCAN+rVV10 was typically 35 to 45% narrower than by G₀W₀ in our tests."], "structure": {"cell": {"a": 7.569, "b": 13.123, "c": 6.172, "beta": 111.25}, "sites": [["C", "4a", 0, 0.0904, 0], ["C", "4a", 0.0629, 0.3024, 0.0029], ["C", "4a", 0.1646, 0.1284, 0.9811], ["C", "4a", 0.1956, 0.2323, 0.9852], ["C", "4a", 0.3673, 0.3419, 0.5228], ["C", "4a", 0.3988, 0.2381, 0.522], ["H", "4a", 0.1888, 0.4298, 0.9404], ["H", "4a", 0.4829, 0.0497, 0.4812], ["N", "4a", 0.0976, 0.4054, 0.0146], ["F", "4a", 0.2078, 0.3765, 0.5425], ["F", "4a", 0.2663, 0.1735, 0.5372], ["F", "4a", 0.294, 0.0639, 0.9588], ["F", "4a", 0.3583, 0.2674, 0.9739], ["F", "4a", 0.4699, 0.4896, 0.994]], "relaxed_in": "r²SCAN+rVV10", "starting_structure": "a measured one from the Crystallography Open Database"}, "values": {"spontaneous_polarisation_μC_per_cm2": 2.9, "switching_barrier_upper_bound_meV_per_atom": 4.8, "polar_well_depth_upper_bound_meV_per_atom": 4.8, "ideal_switching_field_upper_bound_MV_per_cm": 39.3, "its_components_along_the_axes_μC_per_cm2": {"a": -0.2, "c": -3.0}, "quanta_between_branches_μC_per_cm2": {"a": 42.4, "c": 34.6}, "shifts_along_the_polarisation_Å": {"C1": -0.03, "C2": 0.09, "C3": -0.02, "C4": 0.04, "C5": 0.0, "C6": 0.05, "H1": 0.37, "H2": 0.41, "N": 0.09, "F1": 0.01, "F2": 0.08, "F3": -0.08, "F4": 0.05, "F5": -0.06}, "reference_band_gap_eV": 2.72, "reference_energy_above_the_crystal_meV_per_atom": 4.8, "reference_structure": {"space_group": "C2/c", "cell": {"a": 7.469, "b": 13.458, "c": 6.198, "beta": 110.86}, "sites": [["C", "4e", 0, 0.0845, 0.25], ["C", "4e", 0, 0.2944, 0.25], ["C", "8f", 0.1526, 0.1369, 0.2285], ["C", "8f", 0.1529, 0.2396, 0.2324], ["H", "8f", 0.1081, 0.4332, 0.2284], ["N", "4e", 0, 0.3953, 0.25], ["F", "4e", 0, 0.9849, 0.25], ["F", "8f", 0.1957, 0.2107, 0.7811], ["F", "8f", 0.2003, 0.412, 0.797]]}}, "ground_state": {"method": "r²SCAN+rVV10", "program": "dft", "energy_above_hull_meV_per_atom": 315, "magnetic_order": "none"}, "notes_on_the_results": {"notes": ["The shifts of the crystal's sites run from the reference to the crystal, and are measured from the mean of the F atoms. The largest shift in any direction is 0.72 Å, of H.", "The path has a gap at every point that was calculated.", "The remaining notes are on the crystal's structure and ground state.", "Its volume ends 5% smaller than in the measured structure from which it began. The calculation leaves out thermal and zero-point expansion."]}, "run_times": {"this_property": ["r²SCAN+rVV10 relaxation, 2 runs (28 atoms): 9 s (135 k-points, 2 steps) and 21 s (36 k-points, 12 steps) on 16 vCPUs.", "r²SCAN+rVV10 single point with band energies, 2 runs (28 atoms, 36 k-points): 4 s (bands at 15 k-points) and 6 s (bands at 65 k-points) on 16 vCPUs (AMD EPYC).", "r²SCAN+rVV10 single point with Berry-phase polarisation, 7 runs (28 atoms, 4×4×4 k-mesh): 5 to 17 s each on 16 vCPUs, summing to 68 s.", "Together these used 29 vCPU-minutes."]}}